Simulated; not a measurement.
{"formula": "Sr3Sb2O", "space_group": "Cmcm", "property": "Bader charges", "method": {"name": "r²SCAN+rVV10, with Bader's analysis of the density", "program": "our DFT code", "known_error": "In our tests on over 100 crystals, our DFT code's and VASP's mean charges of an element differed by 0.01 e in the median, and by about 0.3 e at most, in perchlorates, where our DFT code's match a calculation with all the electrons."}, "notes": ["Sites are numbered by element in the order of the structure's list, and are given only where an element's atoms differ by 0.05 e or more.", "A Bader charge is not an oxidation state: in a salt it's usually smaller, and in an alloy it also counts how the atoms share the space.", "Our own script averages the atoms' charges, and gives any maximum of the density on a bond between two like atoms of a non-metal or metalloid to those atoms.", "Electrons between the atoms, as in an electride, count as an atom's unless the density has a maximum there.", "The values leave out spin–orbit coupling."], "structure": {"cell": {"a": 3.822, "b": 25.279, "c": 7.269}, "sites": [["Sr", "4c", 0, 0.2062, 0.25], ["Sr", "8f", 0, 0.4069, 0.0012], ["Sb", "4c", 0, 0.0021, 0.25], ["Sb", "4c", 0, 0.82, 0.25], ["O", "4c", 0, 0.6487, 0.25]], "relaxed_in": "r²SCAN+rVV10", "starting_structure": "a calculated one from the Alexandria database"}, "values": {"mean_charges_e": {"Sr": 1.43, "Sb": -1.39, "O": -1.51}, "charges_of_unlike_sites_e": {"Sr1": 1.49, "Sr2": 1.4, "Sb1": -1.2, "Sb2": -1.58}, "mean_basin_volumes_Å3": {"Sr": 20.1, "Sb": 48.3, "O": 18.5}}, "ground_state": {"method": "r²SCAN+rVV10", "program": "our DFT code", "energy_above_hull_meV_per_atom": 75, "magnetic_order": "none"}, "notes_on_the_results": {"notes": ["The remaining notes are on the crystal's structure and ground state.", "Another structure of this formula, one built by analogy with a form of Ba₃Sb₂O, in space group Pbam, lies 31 meV per atom below the crystal."]}, "run_times": {"this_property": ["Our DFT code, r²SCAN+rVV10 single point with Bader charges (12 atoms, 320 k-points): 19 s on 16 vCPUs (AMD EPYC)."]}}